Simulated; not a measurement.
{"formula": "YSb", "space_group": "Fm-3m", "property": "relaxed structure and ground state", "method": {"name": "PBEsol", "program": "dft", "in_general": "The crystal is relaxed with density functional theory in a plane-wave PAW code, using PBEsol, a GGA functional, with spin. DFT starts from a learned potential's guess (PET-MAD or PET-OMat) where that lies near the starting structure, and from the starting structure too where the guess goes far. A few collinear magnetic orders are tried wherever a moment survives, and the relaxation keeps the starting symmetry unless such an order lowers it. All this is at 0 K, for perfectly ordered crystals, without zero-point energy, spin–orbit coupling, a Hubbard U or long-range dispersion forces."}, "structure": {"cell": {"a": 6.117}, "sites": [["Y", "4a", 0, 0, 0], ["Sb", "4b", 0.5, 0.5, 0.5]], "relaxed_in": "PBEsol", "starting_structure": "a measured one from the Crystallography Open Database", "before_relaxation": {"space_group": "Fm-3m", "cell": {"a": 6.164}, "sites": [["Y", "4a", 0, 0, 0], ["Sb", "4b", 0.5, 0.5, 0.5]]}}, "values": {"volume_Å3_per_atom": 28.61, "density_g_per_cm3": 6.11, "formation_energy_eV_per_atom": -1.211, "band_gap_eV": 0.0, "magnetic_order": "none"}, "measured": ["Measured at an unlisted temperature: a = 6.164 Å (Schmidt and McMasters, Journal of the Less-Common Metals 21, 415, 1970; COD 1539216). The relaxed volume is 2.3% smaller."], "notes_on_the_results": {"notes": ["Relaxed YSb: space group Fm-3m, 2 atoms in the primitive cell, 28.61 Å³ per atom, 6.11 g/cm³", "Neighbours: Y has 6 Sb at 3.06 Å [octahedron]. Sb has 6 Y at 3.06 Å [octahedron].", "Formation energy: −1.211 eV per atom, from hcp Y (space group P6_3/mmc) and rhombohedral Sb (space group R-3m).", "Magnetism: no moments. No lower state came from starting with parallel spins.", "Band gap (PBEsol): none, so it is a metal. Its electrons could fill whole bands, but these overlap the next by at least 1.33 eV. The density of states at the Fermi level, averaged over about 0.1 eV, is 0.15 per eV per atom."]}, "run_times": {"this_calculation": ["PBEsol single point, 4 runs (2 atoms): from 1 s (6×6×6 k-mesh, spin-polarised) to 3 s (1,024 k-points, spin-polarised, light settings) on 4 vCPUs, summing to 8 s.", "PBEsol relaxation, 2 runs (2 atoms): 4 s (12×12×12 k-mesh, 5 steps) and 7 s (15×15×15 k-mesh, 4 steps) on 4 vCPUs.", "PBEsol single point with band energies (2 atoms, 9×9×9 k-mesh, bands at 132 k-points): 2 s on 4 vCPUs (Intel Xeon).", "Together these used 84 vCPU-seconds."]}}